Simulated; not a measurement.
{"formula": "LiSrLa7Co2O16", "space_group": "P1", "property": "magnetic ordering temperature, exchange couplings and magnons", "method": {"name": "r²SCAN+U (U = 2.3 eV on Co) fit to collinear orders' energies, with a classical Monte Carlo", "program": "The DFT code and UppASD 6.0.2", "known_error": "On oxides and fluorides with a U it was mostly too low, and came within a quarter of the measured ordering temperature for 7 of 9 in our first test but only 1 of 11 in a second, where it gave 0.1 to 2 times the measured one, and it was far too high for a ferromagnetic iodide."}, "notes": ["These values belong to the calculated collinear order, which may well not be the real one, and another order would have others.", "The couplings are from the energies of collinear orders, with the relaxed crystal held. 27 runs were made, in cells of up to 54 atoms. The k-meshes have 18 to 36 points.", "The model leaves out anisotropy, which can hold a collinear order against a small gain.", "The Curie–Weiss temperature is much rougher than an ordering temperature, and can have the wrong sign where couplings compete.", "A coupling's neighbours are the number of such pairs that an atom of its first site has, on average.", "With the same couplings, quantum spins S would have mean-field and Curie–Weiss temperatures (S + 1)/S times as large as these classical ones.", "With a U the couplings and magnons may still be too strong. Classical spins order too low, which can hide that in the temperature.", "An element's sites are numbered as they come in the structure.", "The remaining notes are on the crystal's structure and ground state.", "In our tests on oxides, the gap in r²SCAN with a U missed measured ones by 0.5 eV on average, and was about as often too wide as too narrow.", "r²SCAN+U can choose the wrong magnetic order, or give one to a crystal that really has none."], "caution": "Some of these results are doubtful; see the notes after them.", "values": {"curie_temperature_K": null, "mean_field_temperature_K": null, "curie_weiss_temperature_K": 1.5, "model_keeps_the_order": false, "magnon_bandwidth_meV": null, "mean_spins_with_what_they_induce_μB": {"Co1": 1.0, "Co2": 1.0}, "chief_couplings": [{"pair": "Co1–Co2", "distance_Å": 5.31, "neighbours": 1, "spins": "opposed", "J_meV": -1.11}, {"pair": "Co1–Co2", "distance_Å": 5.31, "neighbours": 1, "spins": "opposed", "J_meV": -0.57}, {"pair": "Co1–Co2", "distance_Å": 5.36, "neighbours": 1, "spins": "opposed", "J_meV": 0.02}, {"pair": "Co1–Co2", "distance_Å": 5.38, "neighbours": 1, "spins": "opposed", "J_meV": 0.03}, {"pair": "Co1–Co2", "distance_Å": 6.88, "neighbours": 1, "spins": "opposed", "J_meV": 0.56}, {"pair": "Co1–Co2", "distance_Å": 6.88, "neighbours": 1, "spins": "opposed", "J_meV": 0.45}, {"pair": "Co1–Co1", "distance_Å": 6.88, "neighbours": 2, "spins": "parallel", "J_meV": 0.43}, {"pair": "Co1–Co1", "distance_Å": 7.55, "neighbours": 2, "spins": "parallel", "J_meV": -0.02}, {"pair": "Co2–Co2", "distance_Å": 6.88, "neighbours": 2, "spins": "parallel", "J_meV": 0.6}, {"pair": "Co2–Co2", "distance_Å": 7.55, "neighbours": 2, "spins": "parallel", "J_meV": -0.02}]}, "structure": {"cell": {"a": 6.879, "b": 7.55, "c": 7.552, "alpha": 90.71, "beta": 105.67, "gamma": 105.75}, "sites": [["Li", "1a", -0.0162, -0.0041, -0.0039], ["Sr", "1a", 0.7276, 0.1781, 0.6867], ["La", "1a", 0.2678, 0.3265, 0.8054], ["La", "1a", 0.2715, 0.3221, 0.3221], ["La", "1a", 0.2783, 0.8232, 0.3175], ["La", "1a", 0.2843, 0.8153, 0.8188], ["La", "1a", 0.7308, 0.1885, 0.1928], ["La", "1a", 0.7307, 0.6762, 0.1877], ["La", "1a", 0.7407, 0.6742, 0.6784], ["Co", "1a", 0.0053, 0.9992, 0.5035], ["Co", "1a", 0.0059, 0.4999, 0.0026], ["O", "1a", 0.0112, 0.5083, 0.2449], ["O", "1a", 0.0002, 0.9964, 0.2587], ["O", "1a", 0.0139, 0.7605, 0.498], ["O", "1a", 0, 0.2388, 0.5035], ["O", "1a", 0.0125, 0.2593, 0.0046], ["O", "1a", 0.0046, 0.7428, 0.004], ["O", "1a", 0.0146, 0.0009, 0.748], ["O", "1a", 0.0057, 0.4985, 0.7618], ["O", "1a", 0.3197, 0.0821, 0.5777], ["O", "1a", 0.3237, 0.5839, 0.078], ["O", "1a", 0.3702, 0.0724, 0.1155], ["O", "1a", 0.3826, 0.5763, 0.6129], ["O", "1a", 0.6267, 0.4286, 0.3828], ["O", "1a", 0.6453, 0.907, 0.918], ["O", "1a", 0.6826, 0.9099, 0.4237], ["O", "1a", 0.6851, 0.4192, 0.9304]], "relaxed_in": "r²SCAN+U (U = 2.3 eV on Co)", "starting_structure": "a calculated one from the Materials Project"}, "ground_state": {"method": "r²SCAN+U", "program": "dft", "energy_above_hull_meV_per_atom": 22, "magnetic_order": "ferrimagnetic"}, "notes_on_the_results": {"notes": ["They are fitted to E = −Σ J e·e over pairs of unit vectors, so a positive J favours parallel spins. There are 16 couplings, out to 8.7 Å, which take in those of longer bonds. Of the couplings, 6 are too small to tell from none, and taken as none. The fit has no separate term for 4 bonds within that reach, the shortest at 8.73 Å, so their couplings are either missing or taken in by others. The fit misses the energies by 0.01 meV per spin, where those energies span 2.8 meV per spin. One of the orders lies 0.09 meV per spin below the calculated order.", "All of one atom's couplings add up to: Co1 +1.45, Co2 +1.78 meV. In such a sum each counts as positive where it favours this order. In the model, parallel spins lie 0.62 meV per spin above this order, with the structure held.", "Cooled in UppASD, the model ends in a spiral or canted state, 0.26 meV per spin below this order. That gain is 24.5% of the cooled state's energy. In that state the Co1–Co2 pairs at 5.31 Å that are opposed in this order have a mean cosine of −0.73, and the Co1–Co2 pairs at 6.88 Å that are opposed in this order have a mean cosine of +0.26.", "In a classical Monte Carlo (UppASD) the cooled state orders at 2.9 K, against 8.2 K in mean field. Since that state isn't the collinear order that was calculated, neither of its temperatures is given as a value.", "The remaining notes are on the crystal's structure and ground state.", "Its opposed Co moments are equal, as in an antiferromagnet, and it counts as ferrimagnetic only because no symmetry relates their sites."]}, "run_times": {"this_property": ["r²SCAN+U single point, 27 runs (spin-polarised): from 19 s to 3.1 min (both of those: 54 atoms, 18 k-points) on 16 vCPUs, summing to 29 min.", "UppASD, classical Heisenberg Monte Carlo temperature scan with the model's ground state (2 spins and 10 couplings per cell, supercells of some thousands of spins): 19 s on 16 vCPUs (AMD EPYC).", "Together these used 7.7 vCPU-hours."]}}